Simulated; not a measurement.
{"formula": "La6SnBi", "space_group": "P4/mmm", "property": "orbital make-up of the electronic states", "method": {"name": "r²SCAN, with Löwdin's projections of the states", "program": "our DFT code", "known_error": "In our tests on 61 crystals, our DFT code and VASP agreed within 0.05 eV on a centre and 1 point on a share nine times in ten, but another choice of orbitals often changes a share by 10 to 60% of itself, and typically moves a centre by 0.1 eV, or by 0.3 for an early metal's d and 0.7 for a metal's p."}, "notes": ["Our DFT code projects the states on free atoms' orbitals, made orthogonal by Löwdin's method, and our own script averages over energy, so counts and shares are approximate.", "A shell's centre is the mean energy of the middle 80% of its filled states, over all its element's atoms, and its marks are the means around their 10% and 90% points. Its count includes its share of the bonds, so a formally empty shell has one too.", "Energies are from the Fermi level, and states are counted down to −12 eV, or −17 for La 5d, Sn 5s, Sn 5p, Bi 6s and Bi 6p. A shell may have gaps between its marks, so its centre is a mean and needn't be a level. Weight in a distant band can pull a mark far out, and the centre too.", "Densities of states are of both spins, and are converged to about 5%, except beside narrow peaks and in dips. Those at the Fermi level are averaged over about 0.1 eV, so beside a steep edge they take in its tail.", "The rest of the states lies in shells that aren't named, such as most elements' outer s, or in no orbital, as between the atoms. Most metals' empty p shells aren't projected on, so their neighbours' counts and shares take in part of that weight.", "The d shell of La is wide enough to take in part of the neighbours' states, so its weight in the filled states and at the Fermi level can be too high.", "The f shell of La is empty in the free atom, so its count is mixed in from other states, and its weight in the filled states and at the Fermi level depends much on the projection.", "These states are calculated without spin–orbit coupling, which would split Bi 6p and Sn 5p."], "values": {"filled_shells": {"La 5d": {"electrons_per_atom": 2.3, "centre_eV": -1.21, "lower_mark_eV": -3.7, "upper_mark_eV": -0.1}, "La 4f": {"electrons_per_atom": 0.1, "centre_eV": -0.88, "lower_mark_eV": -2.6, "upper_mark_eV": -0.1}, "Sn 5s": {"electrons_per_atom": 1.3, "centre_eV": -7.09, "lower_mark_eV": -7.3, "upper_mark_eV": -6.7}, "Sn 5p": {"electrons_per_atom": 2.9, "centre_eV": -1.81, "lower_mark_eV": -2.6, "upper_mark_eV": -1.1}, "Bi 6s": {"electrons_per_atom": 1.6, "centre_eV": -11.02, "lower_mark_eV": -11.1, "upper_mark_eV": -10.9}, "Bi 6p": {"electrons_per_atom": 3.5, "centre_eV": -2.73, "lower_mark_eV": -3.3, "upper_mark_eV": -1.7}}, "states_at_the_fermi_level_per_eV_per_atom": 1.31, "mean_states_per_eV_per_atom_in_ranges_from_the_fermi_level": {"−1.5 to 0 eV": 0.9, "−0.3 to 0 eV": 1.38, "0 to 0.3 eV": 1.08, "0 to 1.5 eV": 1.32}, "shares_at_the_fermi_level_percent": {"La 5d": 79, "La 4f": 8, "Sn 5p": 3, "Bi 6p": 2, "the rest": 7}, "states_at_the_fermi_level_per_eV_per_atom_of_its_element": {"La 5d": 1.39, "La 4f": 0.15, "Sn 5s": 0.013, "Sn 5p": 0.27, "Bi 6s": 0.012, "Bi 6p": 0.21}}, "structure": {"cell": {"a": 5.055, "c": 10.117}, "sites": [["La", "1a", 0, 0, 0], ["La", "1b", 0, 0, 0.5], ["La", "4i", 0, 0.5, 0.246], ["Sn", "1c", 0.5, 0.5, 0], ["Bi", "1d", 0.5, 0.5, 0.5]], "relaxed_in": "r²SCAN", "starting_structure": "a calculated one from the Alexandria database"}, "ground_state": {"method": "r²SCAN", "program": "our DFT code", "energy_above_hull_meV_per_atom": 40, "magnetic_order": "none"}, "notes_on_the_results": {"notes": ["Within 1.5 eV of the Fermi level the density of states, per eV and atom and averaged over about 0.1 eV, is highest (1.88) at +0.80 eV. Within 1.5 eV of the Fermi level it is lowest (0.46) at −1.20 eV."]}, "run_times": {"this_property": ["Our DFT code, r²SCAN single point with density of states (8 atoms, 196 k-points, 1,183-point k-mesh for the density of states): 17 s on 16 vCPUs (AMD EPYC)."]}}